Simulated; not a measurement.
{"formula": "GaPO4", "space_group": "R-3", "property": "Bader charges", "method": {"name": "r²SCAN, with Bader's analysis of the density", "program": "our DFT code", "known_error": "In our tests on over 100 crystals, our DFT code's and VASP's mean charges of an element differed by 0.01 e in the median, and by about 0.3 e at most, in perchlorates, where our DFT code's match a calculation with all the electrons."}, "notes": ["A Bader charge is not an oxidation state: in a salt it's usually smaller, and in an alloy it also counts how the atoms share the space.", "Our own script averages the atoms' charges, and gives any maximum of the density on a bond between two like atoms of a non-metal or metalloid to those atoms.", "The remaining notes are on the crystal's structure and ground state.", "The gap in r²SCAN is typically 20 to 30% too narrow, by our tests."], "caution": "The crystal's structure or ground state is in some doubt; see the notes after the results.", "structure": {"cell": {"a": 13.738, "c": 15.501}, "sites": [["Ga", "18f", 0.0057, 0.2286, 0.405], ["P", "18f", 0.0044, 0.2286, 0.6032], ["O", "18f", 0.0049, 0.2779, 0.514], ["O", "18f", 0.0156, 0.6307, 0.9975], ["O", "18f", 0.0713, 0.9001, 0.3987], ["O", "18f", 0.0768, 0.5331, 0.296]], "relaxed_in": "r²SCAN", "starting_structure": "a calculated one from the Materials Cloud three-dimensional crystals database, as copied in the data set Massive Atomic Diversity"}, "values": {"mean_charges_e": {"Ga": 2.09, "P": 3.93, "O": -1.5}, "mean_basin_volumes_Å3": {"Ga": 8.7, "P": 2.7, "O": 17.7}}, "ground_state": {"method": "r²SCAN", "program": "our DFT code", "energy_above_hull_meV_per_atom": 41, "magnetic_order": "none"}, "notes_on_the_results": {"notes": ["The basins leave out 42% of the cell, where the density is under 0.001 electrons per bohr³.", "The remaining notes are on the crystal's structure and ground state.", "The crystal lies 41 meV per atom above another structure of this formula, a measured one (COD 1518035) in space group P3_121."]}, "run_times": {"this_property": ["Our DFT code, r²SCAN single point with Bader charges (36 atoms, 54 k-points): 24 s on 16 vCPUs (AMD EPYC)."]}}